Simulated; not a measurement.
{"formula": "Na3Y2NpSe6", "space_group": "C2/m", "property": "magnetic ground state among collinear orders", "method": {"name": "r²SCAN+rVV10", "program": "dft", "known_error": "On compounds of Ce, Yb and the actinides in our tests, it told rightly whether a magnet has a net moment or is an antiferromagnet in 29 of 41, and gave moments to 30 of 43 that have no magnetic order."}, "notes": ["The moments are spins alone, and a site's is that within a sphere whose radius is about 0.4 of its atom's shortest bond.", "The values with spin–orbit coupling rest on a further run, with no atom moved and the spins started along c. All the others leave it out. A small change in an actinide's spin doesn't show that the coupling matters little.", "A partly filled 5f shell has several states in r²SCAN, and a calculation can end in one that is up to 0.1 eV per atom above the lowest, with another gap and another ranking of the magnetic orders.", "The moments on neptunium are the spins alone, without the orbital moment, which opposes the spin and is usually as large or larger. The real moments on neptunium, and their order, may be quite different, or they may vanish.", "r²SCAN puts the filled 5f levels of neptunium too high and the empty ones too low, so the real gap may be much wider than r²SCAN's.", "With spin–orbit coupling a gap in r²SCAN+rVV10 is usually too narrow, so it needn't be nearer the real one than the gap without."], "caution": "Some of these results are doubtful; see the notes after them.", "structure": {"cell": {"a": 7.203, "b": 12.478, "c": 7.259, "beta": 109.33}, "sites": [["Na", "2a", 0, 0, 0], ["Na", "4g", 0, 0.3344, 0], ["Y", "4h", 0, 0.1668, 0.5], ["Np", "2d", 0, 0.5, 0.5], ["Se", "4i", 0.2382, 0, 0.7349], ["Se", "8j", 0.2483, 0.33, 0.7346]], "relaxed_in": "r²SCAN+rVV10", "starting_structure": "a calculated one from the Alexandria database"}, "values": {"magnetic_order": "antiferromagnetic", "kind_of_order_is_decided_in_this_method": true, "net_moment_μB_per_formula_unit": 0.0, "site_moments_μB": {"Np": [3.7, -3.7]}, "with_spin_orbit": {"sizes_of_spin_moments_μB": {"Np": 3.56}}, "without_it_on_the_same_k_points": {"sizes_of_spin_moments_μB": {"Np": 3.7}}, "list_of_orders": [{"order": "the ground state's order (spins opposed in 2/3 of the Np–Np pairs at 7.20 Å and all at 7.26 Å)", "energy_meV_per_magnetic_atom": -0.8}, {"order": "spins opposed in 2/3 of the Np–Np pairs at 7.20 Å and none at 7.26 Å", "energy_meV_per_magnetic_atom": -0.8}, {"order": "spins opposed in none of the Np–Np pairs at 7.20 Å and all at 7.26 Å", "energy_meV_per_magnetic_atom": 0.0}, {"order": "parallel spins", "energy_meV_per_magnetic_atom": 0}]}, "ground_state": {"method": "r²SCAN+rVV10", "program": "dft", "energy_above_hull_meV_per_atom": 3}, "notes_on_the_results": {"notes": ["By their coarse meshes of k-points, the list's energies can be several meV off.", "Spins are opposed in 2/3 of the Np–Np pairs at 7.20 Å and in all at 7.26 Å. With its spins parallel, the net moment is 4.00 μB per formula unit, which counts the spin outside the spheres too.", "This is the lowest state found from seven collinear starts. The list's distances and energies, per Np, are from rougher runs with fewer k-points, on the structure relaxed from parallel spins. With the full k-points, and relaxed only where that promised a gain, this state lies 0.8 meV per Np below parallel spins. Relaxing this order promised next to no gain, so its structure is the one to which the parallel start relaxed. The list leaves out further states, from +3.7 up.", "The ground state's band edges weren't searched for again with spin–orbit coupling, so its gap with that may be too wide."]}}